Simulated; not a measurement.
{"material": "amorphous SiO₂/largely crystalline HfO₂ with an oxide layer of Rb, at 10.9×10¹⁴ cations/cm²", "family": "thinner and thicker dipole layers between amorphous silica and largely crystalline hafnia", "design": {"dopant": "Rb", "codopant": null, "share": 50, "cations": 12}, "added_cations_1e14_per_cm2": {"Rb": 10.88}, "method": "Learned potentials made this structure. NEP89 quenched the two films, and PET-MAD relaxed them, and then, with every mass set to 25 u, melted the middle of the stack at 5000 K, held it at 3200 K for 4.5 ps, cooled it to 1400 K in 9 ps and then to 100 K, and relaxed it. r²SCAN at 500 eV (PAW, Γ point, dipole correction) then relaxed it for up to 12 steps, towards 0.12 eV/Å. Atoms tagged 0 stayed where the potentials put them, and those tagged 2 moved as one body. The undoped stacks' and crystalline oxides' values were calculated beforehand in the DFT code, with the same PAW files. A threshold shift is the vacuum step of a blank, which is the same stack with a layer of HfO₂, less this stack's. The blank's layer has as many cations as this one. What HSE06 adds to the blank is taken from a blank with eight. No cell was tested for whether bonds still join the silica to the hafnia.", "check_against_measurements": "At this dose the method failed its check. With La, Al and Y, mean shifts from the blank were 0.37 V off, where predicting no shift gives 0.29, though the three came out in the measured order. From the stack with no layer, which wasn't the check's zero, they were 0.20 V off. The measured values were interpolated or scaled from other doses, and the other elements and quantities are unchecked at this one. No measured shift was compared for Rb.", "limits": "There is no silicon channel, gate metal or fixed charge, and the layer was put at the interface by hand. The potentials have no explicit long-range electrostatics. PET-MAD's energies favour large dipoles more than r²SCAN's do, so it probably exaggerates differences between layers. The slab's free faces can set its gap. The melt's height is fixed by an assumed volume for each oxide, which the added thickness mostly repeats.", "note": "This is one small glass. Its step scatters from glass to glass by 0.6 to 1.2 V, depending on the layer, so only the mean of many is a prediction. A state's shares are as the DFT code divides it among the atoms, and another division would give other shares.", "zero_of_the_shifts": "The blank only adds HfO₂ to HfO₂, which should shift nothing, yet its vacuum step lies 0.41 ± 0.05 V from that of the stack with no layer, for an unknown cause. So the zero of these shifts is unsure by about that much, and those from the blank were mostly more negative than the measured ones.", "threshold_shift_of_all_cells_V": {"mean": -2.973, "standard_error": 0.124, "cells": 98, "mean_from_the_stack_with_no_layer": -2.576}, "left_out_of_the_mean_because": "the gap was under 0.2 eV", "r2SCAN": {"vacuum_step_hafnia_less_silica_eV": 3.499, "slab_gap_eV": 0.037, "highest_filled_state_shares": {"O": 0.93, "Si": 0.0, "Hf": 0.05, "Rb": 0.03}, "lowest_empty_state_shares": {"O": 0.65, "Si": 0.29, "Hf": 0.0, "Rb": 0.06}, "threshold_shift_V": -5.048, "largest_force_left_eV_per_angstrom": 0.365, "dopants": {"Rb": {"effective_coordination_number": 4.6, "oxygen_bond_angstrom": 2.783, "share_of_its_oxygens_on_Si": 0.45, "share_of_its_oxygens_on_Hf": 0.55}}, "Si_O_Si_bridges": 47, "oxygens_on_one_Si": 2, "O_O_bonds": 0}, "structure_from_the_learned_potentials": {"cell_angstrom": [10.5, 10.5, 31.0], "elements": "O Si O Si O O O Si O O Si Si O O Si Si O Si O Si O O O O O O Si O O Si Si O Si O O O O O O O O O Si O Si Si Si Si O O O O O O O O Si Si O O O O Si Si O O Si O O O O Si O O Hf O Hf O O O O O O O Hf Hf O Hf O O O O O O O O O O O Hf O Hf O O O Hf Hf O Hf O Hf O O O O Hf O O O O O Hf Hf Hf O Hf O Hf O O O O O Hf Hf O Hf Hf Hf O Hf O Hf O Rb O Rb Rb O O Rb Rb O Rb Rb Rb O Rb O Rb Rb Rb", "tags": "100110101110011100010110001110011100100000011001011110001000101100111110121121111111111222122111222222212111222122212121222111112221211222211122111111111111111111", "positions_angstrom": [[6.214, 1.413, 12.473], [8.084, 5.656, 6.655], [2.458, 1.23, 7.851], [0.331, 1.445, 12.018], [4.133, 6.01, 9.941], [4.621, 7.228, 5.56], [2.481, 3.002, 9.918], [8.967, 0.831, 7.239], [4.371, 7.045, 12.297], [5.679, 8.152, 10.369], [2.792, 3.327, 11.463], [7.81, 8.662, 6.856], [7.625, 8.585, 8.489], [8.568, 6.669, 10.719], [3.277, 6.307, 11.262], [6.618, 9.218, 9.582], [8.011, 5.58, 8.283], [2.859, 3.557, 5.822], [8.404, 7.239, 6.328], [8.758, 7.939, 11.665], [5.014, 1.647, 7.297], [9.733, 8.207, 12.918], [9.477, 2.288, 11.82], [6.356, 9.006, 6.224], [0.539, 3.223, 8.019], [4.599, 8.04, 8.023], [5.908, 2.571, 11.36], [9.307, 4.322, 10.289], [7.226, 7.721, 12.408], [5.016, 5.669, 5.974], [3.93, 6.607, 8.449], [7.192, 10.14, 10.824], [1.244, 7.368, 9.278], [2.678, 4.919, 11.876], [9.648, 1.973, 6.29], [4.716, 5.544, 7.552], [0.683, 0.558, 10.682], [10.43, 6.488, 9.007], [6.643, 5.344, 5.89], [5.637, 10.237, 8.813], [2.336, 6.854, 8.207], [2.965, 3.714, 7.433], [6.07, 1.26, 8.444], [7.082, 3.645, 11.57], [5.683, 8.006, 11.985], [10.417, 3.417, 6.5], [4.815, 8.59, 6.494], [9.676, 9.652, 13.838], [9.85, 0.458, 8.533], [9.38, 9.068, 10.598], [8.126, 10.216, 13.356], [1.707, 2.388, 12.272], [1.999, 7.233, 10.791], [3.967, 4.629, 5.227], [7.546, 1.38, 7.797], [0.984, 8.976, 9.099], [6.854, 10.435, 12.412], [3.644, 0.997, 6.709], [3.87, 9.921, 6.279], [9.304, 4.615, 6.27], [4.36, 2.978, 11.782], [1.226, 3.705, 5.518], [9.073, 5.72, 9.514], [8.766, 3.797, 11.769], [8.76, 9.914, 6.451], [3.258, 1.998, 5.462], [10.372, 10.009, 9.723], [5.488, 9.481, 12.693], [5.854, 2.102, 9.814], [9.038, 4.615, 13.07], [0.181, 0.356, 13.201], [2.073, 2.758, 8.385], [1.942, 5.336, 21.412], [3.234, 9.144, 23.951], [6.529, 1.916, 21.573], [7.188, 1.849, 19.692], [1.481, 8.029, 24.237], [8.456, 5.334, 21.631], [1.316, 7.84, 22.16], [4.774, 2.713, 22.173], [10.242, 7.116, 20.28], [7.119, 9.472, 19.395], [3.269, 9.207, 20.787], [3.282, 1.667, 20.256], [3.219, 7.123, 21.292], [3.213, 3.722, 20.987], [10.143, 9.568, 19.215], [10.232, 0.116, 25.34], [8.48, 4.214, 25.766], [4.979, 4.213, 25.773], [8.399, 4.55, 18.29], [8.483, 1.408, 25.715], [1.484, 9.468, 25.764], [3.163, 6.903, 19.407], [5.152, 7.824, 22.166], [1.67, 2.647, 22.147], [10.231, 9.144, 23.95], [8.48, 9.466, 25.766], [4.981, 6.657, 25.716], [3.233, 5.364, 25.342], [10.228, 1.367, 23.755], [3.234, 0.113, 25.342], [1.478, 6.658, 25.709], [8.44, 0.915, 17.205], [1.477, 1.409, 25.712], [10.236, 9.044, 21.165], [10.351, 1.831, 21.513], [8.495, 8.202, 22.152], [6.732, 0.114, 25.342], [3.234, 3.894, 23.951], [8.48, 2.778, 24.24], [3.239, 3.919, 18.943], [6.728, 3.895, 23.952], [3.233, 1.367, 23.76], [4.982, 9.465, 25.769], [3.15, 0.419, 21.679], [6.726, 6.618, 23.76], [1.431, 3.835, 16.187], [6.729, 9.146, 23.95], [8.855, 0.11, 21.312], [10.231, 6.616, 23.756], [8.48, 8.029, 24.24], [6.73, 5.363, 25.344], [10.463, 5.838, 21.722], [10.366, 3.992, 20.817], [8.549, 0.389, 19.055], [9.809, 1.987, 19.579], [3.171, 3.424, 16.967], [1.484, 4.216, 25.766], [3.233, 6.617, 23.758], [4.985, 1.408, 25.718], [4.469, 5.34, 21.396], [8.483, 6.655, 25.71], [8.47, 3.757, 20.04], [6.454, 5.778, 21.729], [10.232, 3.892, 23.95], [4.981, 8.027, 24.241], [1.483, 2.778, 24.238], [10.232, 5.364, 25.339], [6.704, 7.076, 20.326], [6.771, 8.923, 21.262], [4.57, 4.361, 16.002], [4.98, 2.777, 24.242], [6.73, 1.369, 23.758], [8.488, 7.388, 18.19], [1.064, 0.127, 21.555], [0.737, 1.017, 17.307], [4.775, 0.001, 18.659], [6.538, 3.973, 20.743], [10.109, 9.325, 15.277], [0.931, 5.369, 18.555], [3.294, 0.831, 14.272], [5.56, 0.125, 21.527], [1.981, 8.741, 18.271], [5.321, 5.766, 18.445], [6.348, 2.58, 17.288], [8.458, 2.572, 22.137], [3.292, 10.226, 10.296], [3.499, 1.524, 16.691], [6.3, 5.044, 14.167], [9.295, 3.258, 16.031], [0.77, 5.78, 14.321]]}, "structure_after_r2SCAN": {"cell_angstrom": [10.5, 10.5, 31.0], "elements": "O Si O Si O O O Si O O Si Si O O Si Si O Si O Si O O O O O O Si O O Si Si O Si O O O O O O O O O Si O Si Si Si Si O O O O O O O O Si Si O O O O Si Si O O Si O O O O Si O O Hf O Hf O O O O O O O Hf Hf O Hf O O O O O O O O O O O Hf O Hf O O O Hf Hf O Hf O Hf O O O O Hf O O O O O Hf Hf Hf O Hf O Hf O O O O O Hf Hf O Hf Hf Hf O Hf O Hf O Rb O Rb Rb O O Rb Rb O Rb Rb Rb O Rb O Rb Rb Rb", "tags": "100110101110011100010110001110011100100000011001011110001000101100111110121121111111111222122111222222212111222122212121222111112221211222211122111111111111111111", "positions_angstrom": [[6.182, 1.415, 12.391], [8.084, 5.656, 6.655], [2.458, 1.23, 7.851], [0.311, 1.491, 11.996], [4.11, 6.0, 9.93], [4.621, 7.228, 5.56], [2.453, 2.999, 9.913], [8.967, 0.831, 7.239], [4.342, 7.043, 12.279], [5.682, 8.116, 10.357], [2.781, 3.322, 11.479], [7.81, 8.662, 6.856], [7.625, 8.585, 8.489], [8.515, 6.723, 10.661], [3.26, 6.29, 11.269], [6.602, 9.203, 9.592], [8.011, 5.58, 8.283], [2.859, 3.557, 5.822], [8.404, 7.239, 6.328], [8.734, 7.934, 11.683], [5.014, 1.647, 7.297], [9.696, 8.235, 12.934], [9.481, 2.358, 11.807], [6.356, 9.006, 6.224], [0.539, 3.223, 8.019], [4.599, 8.04, 8.023], [5.908, 2.612, 11.333], [9.296, 4.334, 10.239], [7.218, 7.726, 12.406], [5.016, 5.669, 5.974], [3.93, 6.607, 8.449], [7.184, 10.121, 10.811], [1.245, 7.372, 9.29], [2.62, 4.912, 11.841], [9.648, 1.973, 6.29], [4.716, 5.544, 7.552], [0.677, 0.605, 10.649], [10.43, 6.488, 9.007], [6.643, 5.344, 5.89], [5.637, 10.237, 8.813], [2.336, 6.854, 8.207], [2.965, 3.714, 7.433], [6.07, 1.26, 8.444], [7.09, 3.664, 11.507], [5.673, 7.976, 11.985], [10.417, 3.417, 6.5], [4.815, 8.59, 6.494], [9.598, 9.699, 13.801], [9.85, 0.458, 8.533], [9.394, 9.072, 10.608], [8.066, 10.236, 13.332], [1.72, 2.358, 12.268], [1.993, 7.235, 10.784], [3.967, 4.629, 5.227], [7.546, 1.38, 7.797], [0.984, 8.976, 9.099], [6.792, 10.439, 12.398], [3.644, 0.997, 6.709], [3.87, 9.921, 6.279], [9.304, 4.615, 6.27], [4.36, 3.019, 11.697], [1.226, 3.705, 5.518], [9.067, 5.741, 9.522], [8.748, 3.863, 11.748], [8.76, 9.914, 6.451], [3.258, 1.998, 5.462], [10.379, 10.012, 9.74], [5.451, 9.462, 12.649], [5.854, 2.129, 9.775], [9.037, 4.785, 12.955], [0.1, 0.355, 13.11], [2.073, 2.758, 8.385], [0.663, 5.731, 21.125], [1.939, 9.545, 23.692], [5.236, 2.295, 21.295], [5.912, 2.21, 19.396], [0.186, 8.431, 23.978], [7.177, 5.721, 21.299], [0.031, 8.238, 21.905], [3.497, 3.11, 21.915], [9.015, 7.496, 20.019], [5.856, 9.832, 19.207], [1.914, 9.608, 20.543], [2.034, 2.024, 20.038], [1.929, 7.53, 21.072], [1.948, 4.109, 20.806], [8.885, 9.951, 19.021], [8.937, 0.518, 25.08], [7.186, 4.616, 25.506], [3.684, 4.615, 25.514], [7.084, 4.862, 17.918], [7.188, 1.81, 25.455], [0.189, 9.87, 25.504], [1.932, 7.331, 19.158], [3.825, 8.247, 21.909], [0.381, 3.045, 21.879], [8.936, 9.545, 23.691], [7.185, 9.867, 25.506], [3.686, 7.058, 25.457], [1.938, 5.765, 25.082], [8.934, 1.768, 23.496], [1.939, 0.514, 25.083], [0.184, 7.059, 25.449], [7.152, 0.931, 16.888], [0.182, 1.811, 25.453], [8.979, 9.432, 20.974], [9.023, 2.239, 21.304], [7.229, 8.58, 21.89], [5.437, 0.516, 25.083], [1.939, 4.296, 23.692], [7.185, 3.18, 23.98], [2.023, 4.264, 18.73], [5.433, 4.296, 23.693], [1.938, 1.768, 23.5], [3.687, 9.866, 25.51], [1.862, 0.802, 21.488], [5.431, 7.019, 23.501], [0.402, 4.086, 16.085], [5.434, 9.547, 23.69], [7.594, 0.512, 21.08], [8.936, 7.018, 23.496], [7.185, 8.431, 23.98], [5.435, 5.764, 25.084], [9.173, 6.214, 21.475], [9.073, 4.366, 20.524], [7.284, 0.711, 18.81], [8.484, 2.369, 19.305], [2.156, 3.775, 16.772], [0.189, 4.617, 25.506], [1.938, 7.019, 23.499], [3.69, 1.809, 25.459], [3.189, 5.739, 21.152], [7.188, 7.056, 25.45], [7.17, 4.122, 19.746], [5.181, 6.127, 21.518], [8.938, 4.294, 23.691], [3.686, 8.428, 23.981], [0.188, 3.18, 23.979], [8.938, 5.765, 25.079], [5.401, 7.455, 20.132], [5.476, 9.295, 21.077], [3.386, 4.906, 15.747], [3.686, 3.178, 23.983], [5.435, 1.77, 23.499], [7.202, 7.742, 18.128], [-0.224, 0.558, 21.283], [0.203, 1.553, 18.176], [3.456, 0.102, 18.53], [5.248, 4.35, 20.459], [10.012, 9.461, 15.26], [-0.309, 5.633, 18.337], [2.382, 0.039, 14.854], [4.264, 0.507, 21.268], [0.395, 8.847, 17.898], [4.048, 6.104, 18.337], [5.229, 2.719, 16.905], [7.143, 2.99, 21.852], [3.323, 10.297, 10.533], [2.582, 1.891, 16.506], [5.908, 5.6, 15.325], [8.486, 3.092, 16.016], [0.733, 5.894, 14.265]]}, "run_times": ["melt and quench of 2 cells with the learned potential PET-MAD, 64 runs (162 atoms): 3,650 to 7,437 s each on 4 vCPUs (AMD EPYC).", "r²SCAN relaxation, 106 runs (162 atoms): 187 to 972 s each on 16 vCPUs (AMD EPYC, Intel Xeon).", "HSE06 single point, 4 runs (162 atoms): 448 to 1,031 s each on 16 vCPUs (AMD EPYC, Intel Xeon).", "r²SCAN relaxation (162 atoms): 435 s on 16 vCPUs (AMD EPYC)."]}